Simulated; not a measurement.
{"formula": "Zr2O(PO4)2", "space_group": "Cmce", "property": "relaxed structure and formation energy", "method": {"name": "r²SCAN", "program": "dft", "known_error": "On oxides and halides in our tests, it missed measured formation enthalpies by 0.07 eV per atom and volumes by 1% on average. Its competing phases and elements may have used any of our builds. Put on one zero, their energies agreed within 0.13 meV per atom in nine of ten, but about one magnetic run in fifty ended in another state."}, "notes": ["A learned potential took the relaxation's first steps, and DFT finished it. No distortion of lower symmetry was looked for, except any that an order of spins or orbitals brings, so the crystal may be unstable against one.", "The hull is built from a list of measured and predicted phases of these elements, in the same method. Most of those were relaxed by a learned potential and then loosely by DFT, which in a few left the potential's cell as it was.", "In our tests the cohesive energies of 22 transition metals missed by 0.4 eV per atom on average, and a compound carries its elements' errors in proportion.", "A label such as O1 counts that element's sites, in the structure's order.", "The formation energy is relative to ω-Zr (lower in r²SCAN than its usual form), black P (measured enthalpies usually start from red P or else from white P, which lies higher) and O₂ molecules.", "The gap in r²SCAN is typically 20 to 30% too narrow, by our tests."], "values": {"formation_energy_eV_per_atom": -3.089, "energy_above_hull_meV_per_atom": 0, "cohesive_energy_eV_per_atom": 6.45, "band_gap_eV": 4.88, "gap_is_direct": false, "least_direct_gap_eV": 5.0, "density_g_per_cm3": 3.73, "volume_Å3_per_atom": 13.3, "magnetic_order": "none", "dimensions_of_bonding": 3, "is_polar": false, "nearest_neighbours_Å": {"P–O": 1.51, "Zr–O": 1.94}, "neighbours": {"Zr": "7 O at 1.94 to 2.30 Å [ZrO₇ pentagonal bipyramid]", "P": "4 O (2 at 1.51 and 2 at 1.56 Å)", "O1": "2 Zr at 1.94 Å (180° apart)", "O2": "1 P at 1.51 Å and 1 Zr at 2.14 Å (P–O–Zr 171°)", "O3": "1 P at 1.51 Å and 1 Zr at 2.07 Å (P–O–Zr 174°)", "O4": "1 P at 1.56 Å and 2 Zr at 2.18 and 2.30 Å"}, "shortest_distances_of_other_pairs_Å": {"Zr–Zr": 3.73}, "lowest_mixture_of_other_formulas": [{"formula": "ZrP2O7", "space_group": "P2_1/c", "share_of_atoms": 0.769, "formation_energy_eV_per_atom": -2.859, "structure_is_by_analogy": true}, {"formula": "ZrO2", "space_group": "P2_1/c", "share_of_atoms": 0.231, "formation_energy_eV_per_atom": -3.742, "structure_is_from": "the Materials Project"}], "energy_above_that_mixture_meV_per_atom": -26}, "measured": ["Measured at an unlisted temperature: a = 6.624 Å, b = 8.637 Å and c = 11.872 Å (Gebert and Tillmanns, Acta Crystallographica B 31, 1768, 1975; COD 2106681). The relaxed volume is 1.9% larger. In the measured cell, the relaxed fractional coordinates put every atom within 0.01 Å of its measured place.", "Measured: volume 13.06 Å³/atom (diffraction)."], "structure": {"cell": {"a": 6.666, "b": 8.704, "c": 11.925}, "sites": [["Zr", "8f", 0, 0.2057, 0.0627], ["P", "8f", 0, 0.1068, 0.3533], ["O", "4a", 0, 0, 0], ["O", "8f", 0, 0.0632, 0.6228], ["O", "8f", 0, 0.1383, 0.229], ["O", "16g", 0.1754, 0.1904, 0.415]], "relaxed_in": "r²SCAN", "before_relaxation": {"source": "a measured one from the Crystallography Open Database", "space_group": "Cmce", "cell": {"a": 6.624, "b": 8.637, "c": 11.872}, "sites": [["Zr", "8f", 0, 0.2058, 0.0626], ["P", "8f", 0, 0.1063, 0.3529], ["O", "4a", 0, 0, 0], ["O", "8f", 0, 0.0641, 0.6233], ["O", "8f", 0, 0.138, 0.2287], ["O", "16g", 0.1759, 0.1902, 0.4151]]}}, "notes_on_the_results": {"notes": ["Through its 7 O, Zr shares edges with 2 Zr and 1 P, and corners with 1 Zr and 4 P. Through its 4 O, P shares an edge with 1 Zr, and corners with 4 Zr.", "Another structure of this formula, one from the Materials Project in space group C2/m, lies 1 meV per atom above the crystal, which counts as a tie, and has nearly the same volume.", "The relaxed crystal is itself among the listed phases, one from the Materials Project, and the Materials Project or the COD lists a sample in its space group.", "No moments survive from a start with parallel spins.", "The band gap is indirect, from the zone-boundary point k = (0, 0, 0.5) to the zone-boundary point k = (0.5, 0.5, 0.5). The least direct gap lies at the zone-boundary point k = (0.5, 0.5, 0.5). Here k is in the reciprocal axes of the conventional cell."]}, "run_times": {"relaxation_and_ground_state": ["r²SCAN single point (26 atoms, 30 k-points, spin-polarised): 19 s on 4 vCPUs (AMD EPYC).", "r²SCAN single point (26 atoms, 144 k-points): 8 s on 16 vCPUs (AMD EPYC).", "r²SCAN relaxation (26 atoms, 30 k-points, 5 steps): 8 s on 16 vCPUs (AMD EPYC).", "r²SCAN single point with band energies (26 atoms, 30 k-points, bands at 58 k-points): 11 s on 16 vCPUs (AMD EPYC).", "r²SCAN single point with band energies (26 atoms, 30 k-points, bands at 16 k-points): 21 s on 4 vCPUs (AMD EPYC).", "Together these used 9.9 vCPU-minutes."]}}